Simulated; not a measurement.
{"formula": "Sc3Ru2Ga4", "space_group": "C2/m", "property": "orbital make-up of the electronic states", "method": {"name": "r²SCAN, with Löwdin's projections of the states", "program": "our DFT code", "known_error": "In our tests on 61 crystals, our DFT code and VASP agreed within 0.05 eV on a centre and 1 point on a share nine times in ten, but another choice of orbitals often changes a share by 10 to 60% of itself, and typically moves a centre by 0.1 eV, or by 0.3 for an early metal's d and 0.7 for a metal's p."}, "notes": ["Our DFT code projects the states on free atoms' orbitals, made orthogonal by Löwdin's method, and our own script averages over energy, so counts and shares are approximate.", "A shell's centre is the mean energy of the middle 80% of its filled states, over all its element's atoms, and its marks are the means around their 10% and 90% points. Its count includes its share of the bonds, so a formally empty shell has one too.", "Energies are from the Fermi level, and states are counted down to −12 eV, or −17 for Sc 3d, Ga 4s and Ga 4p. A shell may have gaps between its marks, so its centre is a mean and needn't be a level. Weight in a distant band can pull a mark far out, and the centre too.", "Densities of states are of both spins, and are converged to about 5%, except beside narrow peaks and in dips. Those at the Fermi level are averaged over about 0.1 eV, so beside a steep edge they take in its tail.", "The rest of the states lies in shells that aren't named, such as most elements' outer s, or in no orbital, as between the atoms. Most metals' empty p shells aren't projected on, so their neighbours' counts and shares take in part of that weight.", "The d shell of Sc is wide enough to take in part of the neighbours' states, so its weight in the filled states and at the Fermi level can be too high."], "structure": {"cell": {"a": 10.195, "b": 4.322, "c": 8.1, "beta": 121.27}, "sites": [["Sc", "2a", 0, 0, 0], ["Sc", "4i", 0.3379, 0, 0.3275], ["Ru", "4i", 0.3669, 0, 0.6908], ["Ga", "4i", 0.0753, 0, 0.4059], ["Ga", "4i", 0.3168, 0, 0.9706]], "relaxed_in": "r²SCAN", "starting_structure": "a calculated one from the Alexandria database"}, "values": {"filled_shells": {"Sc 3d": {"electrons_per_atom": 1.8, "centre_eV": -2.05, "lower_mark_eV": -5.7, "upper_mark_eV": -0.4}, "Ru 4d": {"electrons_per_atom": 7.5, "centre_eV": -2.09, "lower_mark_eV": -3.9, "upper_mark_eV": -0.8}, "Ga 4s": {"electrons_per_atom": 1.1, "centre_eV": -6.69, "lower_mark_eV": -8.6, "upper_mark_eV": -2.8}, "Ga 4p": {"electrons_per_atom": 2.3, "centre_eV": -2.77, "lower_mark_eV": -6.4, "upper_mark_eV": -0.7}}, "states_at_the_fermi_level_per_eV_per_atom": 0.32, "mean_states_per_eV_per_atom_in_ranges_from_the_fermi_level": {"−1.5 to 0 eV": 0.72, "−0.3 to 0 eV": 0.44, "0 to 0.3 eV": 0.25, "0 to 1.5 eV": 0.59}, "shares_at_the_fermi_level_percent": {"Sc 3d": 38, "Ru 4d": 28, "Ga 4p": 26, "Ga 4s": 3, "the rest": 6}, "states_at_the_fermi_level_per_eV_per_atom_of_its_element": {"Sc 3d": 0.36, "Ru 4d": 0.41, "Ga 4s": 0.018, "Ga 4p": 0.19}}, "ground_state": {"method": "r²SCAN", "program": "our DFT code", "energy_above_hull_meV_per_atom": 40, "magnetic_order": "none"}, "notes_on_the_results": {"notes": ["Within 1.5 eV of the Fermi level the density of states, per eV and atom and averaged over about 0.1 eV, is highest (1.02) at −1.20 eV. Within 1.5 eV of the Fermi level it is lowest (0.23) at +0.20 eV."]}, "run_times": {"this_property": ["Our DFT code, r²SCAN single point with density of states (9 atoms, 9×9×9 k-mesh, 17×17×17 k-mesh for the density of states): 76 s on 16 vCPUs (AMD EPYC)."]}}